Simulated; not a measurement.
{"formula": "CsTlCl2", "space_group": "R-3m", "property": "refractive index and optical absorption", "method": {"name": "r²SCAN+rVV10 by independent particles, moved to HSE06's gap, without excitons, local fields, phonons or spin–orbit coupling", "program": "dft", "known_error": "In our tests on 54 crystals with direct gaps over 1.2 eV, it missed the refractive index measured below the gap by 3% on average, while Abbe numbers were about a quarter too high, and absorption near the edge was often only half the measured."}, "notes": ["If p, d or f levels of Tl form a band edge, spin–orbit coupling mixes them, which can shrink the spread between polarisations.", "The onsets share the error of HSE06's gap. In our tests on ten halides of Tl or Pb, HSE06 without spin–orbit coupling missed the measured gap by 0.3 eV on average, either way.", "In our tests on five halides of Tl or Pb, HSE06's gap with the coupling was 0.4 to 1.0 eV narrower than the measured one.", "Coordinates of k are in the reciprocal axes of the conventional cell.", "The remaining notes are on the crystal's structure and ground state.", "Without spin–orbit coupling, the gap in r²SCAN+rVV10 of a halide of Tl or Pb is typically about 10% too narrow.", "With spin–orbit coupling a gap in r²SCAN+rVV10 is usually too narrow, so it needn't be nearer the real one than the gap without."], "caution": "Some of these results are doubtful; see the notes after them.", "structure": {"cell": {"a": 4.705, "c": 22.835}, "sites": [["Cs", "3a", 0, 0, 0], ["Tl", "3b", 0, 0, 0.5], ["Cl", "6c", 0, 0, 0.2425]], "relaxed_in": "r²SCAN+rVV10", "starting_structure": "a calculated one from the Alexandria database"}, "values": {"refractive_index_at_long_wavelengths": 1.79, "electronic_permittivity": 3.22, "refractive_index_at_589_nm": 1.84, "refractive_index_at_589_nm_by_polarisation": {"across c": 1.84, "along c": 1.83}, "birefringence_at_long_wavelengths": 0.014, "birefringence_at_589_nm": 0.016, "abbe_number": 27, "onset_of_direct_absorption_at_1_per_μm_eV": 4.82, "onset_above_band_gap_eV": 0.4, "onset_of_direct_absorption_at_10_per_μm_eV": 5.26, "direct_absorption_at_589_nm_per_μm": 0, "efficiency_of_an_ideal_solar_cell_0.5_μm_thick_by_direct_absorption_percent": 0.0}, "ground_state": {"method": "r²SCAN+rVV10", "program": "dft", "energy_above_hull_meV_per_atom": 47, "magnetic_order": "none"}, "notes_on_the_results": {"notes": ["Every transition is moved up by 0.67 eV, which makes the least direct gap 4.70 eV, as in HSE06. The band gap in HSE06 is 4.43 eV, and without phonons nothing is absorbed between the two.", "The transition across r²SCAN+rVV10's least direct gap, at the zone-boundary point k = (0, 0, 1.5), is allowed: its Kane energy 2|p|²/m is 1.33 eV, as a mean over polarisations (0.00 across c and 4.0 along c).", "Some polarisation reaches 1 per μm at 4.72 eV, and at 5.08 eV all of them do, a spread of 0.36 eV. By axis, it is first reached at 5.08 eV across c and 4.72 eV along c.", "Up to 12 eV, the mean ε₂, smoothed by 0.1 eV, has 5 peaks, of which the lowest in energy and the most prominent are 6.7 at 7.2 eV, 3.8 at 8.1 eV, 2.5 at 9.9 eV and 2.9 at 10.9 eV.", "Spin–orbit coupling, which is left out, narrows the least direct gap by 0.19 eV, and may move the onsets by as much."]}, "run_times": {"this_property": ["HSE06 single point with band energies (4 atoms, 32 k-points, bands at 1 k-point): 5 s on 16 vCPUs (Intel Xeon).", "r²SCAN+rVV10 single point with independent-particle optics (4 atoms, 108 k-points, 44 bands, k·p interpolation between the k-points): 9 s on 4 vCPUs (AMD EPYC).", "r²SCAN+rVV10 single point with independent-particle optics (4 atoms, 108 k-points, 1 k-point for the optics, 13 empty bands): 14 s on 4 vCPUs (Intel Xeon).", "Together these used 2.9 vCPU-minutes."]}}